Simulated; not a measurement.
{"title": "Diffusion of Ca through Nb₂N, by Nb vacancies", "series": ["Ca in conducting nitrides, on a metal's site", "Guests in Nb₂N, on the Nb site"], "method": "Plane-wave PAW DFT in our DFT code, in a neutral periodic cell of the ideal crystal, of fixed size, at 0 K, with no zero-point energy or spin–orbit coupling. The learned potential PET-OMat-S 1.0 proposed starting structures, and gives none of the values. r²SCAN relaxed them with quicker settings: a 2×2×2 k-mesh, a smearing of 0.2 eV, coarser grids, larger cores for a host's late metals, and plane waves that fade out around 390 eV. r²SCAN's energies are single points at those structures, on a 6×6×6 mesh (interpolated from a coarser one) with that cutoff at 510 eV and a search for lower electronic and magnetic states, and are extrapolated from a smearing of 0.1 eV to none. PBEsol, RPBE and optB86b-vdW gave single points on the coarse mesh, with spin only where r²SCAN has moments and with those structures stretched to each one's own lattice, and take r²SCAN's correction for the mesh.", "search": "The potential found 27 forms and tried 103 paths between them. r²SCAN then made 17 relaxations, screened the saddles that could matter by single points, and made 17 climbing-image elastic bands, from bent starts. No saddle's vibrations were calculated. The search allows one vacancy, within 5.5 Å of the guest, and at most one host atom on a wrong site, so it leaves out clusters of vacancies. This is diffusion through the perfect lattice, while in a real film grain boundaries are often much faster.", "definitions": "The migration barrier is the highest saddle of the lowest path found on which the guest can travel without end, over the defect's lowest form. The pair has to travel as a whole, so the vacancy must also get round the guest, or leave it and come back. A binding energy is positive where the two attract. The activation energies are the highest saddle over the lone guest on its site, with and without the cost of making the vacancy, and hold at low temperature while few guests are paired. But where a vacancy costs less than the binding energy, most guests on these sites are paired in equilibrium, so the one with equilibrium vacancies counts from the pair, and equals the migration barrier. Clusters aren't allowed for. A guest that prefers another sort of site has to pay that difference too. A removed host atom goes to a reservoir at either of two limits. Each is where the host meets that pure element (body-centred cubic Nb; N₂ gas) or, if that comes first, where the other element's vacancies cost nothing. Each method has its own limits, which are named as in r²SCAN. These are outer bounds, which ignore antisites, the host's other compounds and any that the guest would form. A relaxation volume is by how much the defect would swell the crystal at a fixed shape (which the bulk modulus also assumes), and directions are on the conventional cell's three axes.", "known_errors": "Against measurements, the main method's activation energies with equilibrium vacancies, taken at a pure element's chemical potential or midway between the two and not at these records' narrower limits, were 51% off on average (2.25 eV, and at worst 101% too high, for Mo in MoSi₂) for 10 cases in TiC, ZrC, NbC, NiAl, MoSi₂, TiSi₂, CoSi₂ and TiN, and 9 were too high. That misses our mark for the values. The other functionals erred alike. The cell's size and the search's limits explain a part. The rest, which wasn't tested, is probably that real samples are off stoichiometry, and diffuse by clusters of defects or along boundaries. So diffusion in a real film may be many decades faster. The barrier wasn't checked apart from the other terms. In tests, a final mesh 1.6 times as dense moved 9 barriers by 0.01 eV on average (0.4% of their size, and 0.03 eV at most), and 21 vacancies' formation energies by 0.03 eV on average (1.4% of their size, and 0.13 eV at most). Cells of twice the size moved 14 barriers by 0.09 eV on average (3.0% of their size, and 0.39 eV at most), and 12 vacancies' formation energies by 0.07 eV on average (2.3% of their size, and 0.29 eV at most). VASP in our DFT code's place moved 7 barriers by 0.01 eV on average (0.3% of their size, and 0.02 eV at most), and 4 vacancies' formation energies by 0.01 eV on average (0.3% of their size, and 0.02 eV at most). The search can miss a lower path or form. Of 53 routes that a test searched again, twice as hard and with other potentials, 4 ended with a saddle or a resting form over 0.1 eV lower, and 2 with one that much higher, by up to 23% of the barrier. Binding energies are less sure in proportion. The denser mesh moved 7 of them by 0.03 eV on average (9% of their size, and 0.06 eV at most), and the larger cells moved 10 by 0.04 eV (10%, and 0.14 eV at most).", "host": {"name": "Nb₂N", "structure": "ε-Fe₂N type, a hexagonal metal with half its octahedral holes filled", "space_group": "P-31m (162)", "r²SCAN lattice constants, Å": [5.304, 5.304, 4.977], "r²SCAN bulk modulus, GPa": 270, "supercell": "108 sites, at least 11.72 Å from their images", "formation energy, eV per atom": {"r²SCAN": -1.05, "PBEsol": -1.07, "RPBE": -0.81, "optB86b-vdW": -1.05}, "r²SCAN mean Bader charges, e": {"Nb": 0.89, "N": -1.78}, "r²SCAN chemical potentials, in eV from the pure elements'": {"Nb-rich": {"Nb": 0.0, "N": -3.15}, "N-rich": {"Nb": -1.58, "N": 0.0}}}, "values": {"migration barrier, eV": {"r²SCAN": 3.55, "PBEsol": 3.62, "RPBE": 3.39, "optB86b-vdW": 3.46}, "vacancy's formation energy, eV": {"against pure Nb": {"r²SCAN": 2.93, "PBEsol": 3.18, "RPBE": 2.66, "optB86b-vdW": 3.1}, "Nb-rich": {"r²SCAN": 2.93, "PBEsol": 3.18, "RPBE": 2.66, "optB86b-vdW": 3.1}, "N-rich": {"r²SCAN": 1.35, "PBEsol": 1.58, "RPBE": 1.44, "optB86b-vdW": 1.52}}, "activation energy with equilibrium vacancies, eV": {"Nb-rich": {"r²SCAN": 6.16, "PBEsol": 6.46, "RPBE": 5.72, "optB86b-vdW": 6.24}, "N-rich": {"r²SCAN": 4.59, "PBEsol": 4.85, "RPBE": 4.5, "optB86b-vdW": 4.66}}, "binding energy of the lowest pair, eV": {"r²SCAN": 0.32, "PBEsol": 0.34, "RPBE": 0.33, "optB86b-vdW": 0.32}, "activation energy at a fixed concentration of vacancies, eV": {"r²SCAN": 3.23, "PBEsol": 3.27, "RPBE": 3.06, "optB86b-vdW": 3.14}, "r²SCAN binding energy of a pair 4.98 Å apart, partly with the quicker settings, eV": 0.0, "the path's highest hop that moves the guest": {"in which": "the guest moves 2.8 Å", "its top over the lowest pair, eV": {"r²SCAN": 1.81, "PBEsol": 1.85, "RPBE": 1.71, "optB86b-vdW": 1.79}}, "directions": "That barrier is for travel within the (0 0 1) plane or any equivalent. A vacancy that goes further than 5.5 Å from the guest wasn't tried, and might open more directions at that barrier.", "migration barrier in all three dimensions (an upper bound), eV": {"r²SCAN": 3.84, "PBEsol": 3.85, "RPBE": 3.66, "optB86b-vdW": 3.72}, "agreement": "r²SCAN, PBEsol, RPBE and optB86b-vdW put the migration barrier from 3.39 to 3.62 eV, a spread of 6% of r²SCAN's value."}, "rates": {"about": "Each is log₁₀ of a rate in s⁻¹, as ν exp(−E/kT) with that functional's energy. ν is 4.6 THz, the frequency in a sine-shaped well of the limiting hop's r²SCAN height, length and mass. That leaves out the entropy and the number of equivalent hops, which can add two or more decades, and an error of 0.1 eV is 0.75 decades at 400 °C.", "one pair's passages over the highest saddle": {"100 °C": {"r²SCAN": -35.3, "PBEsol": -36.2, "RPBE": -33.2, "optB86b-vdW": -34.0}, "400 °C": {"r²SCAN": -14.0, "PBEsol": -14.4, "RPBE": -12.7, "optB86b-vdW": -13.2}, "800 °C": {"r²SCAN": -4.0, "PBEsol": -4.3, "RPBE": -3.3, "optB86b-vdW": -3.6}}}, "the lowest form, in r²SCAN": {"form": "The guest is on a site of Nb, 0.22 Å from its centre. Empty site: Nb (2.8 Å from the guest).", "guest's nearest atoms' distances, Å": {"N": [2.28, 2.29, 2.29]}, "guest's Bader charge, e": 1.21, "guest's Bader volume, Å³": 11.8, "guest's moment, μB": 0.0, "relaxation volume, Å³": 0.6, "atoms around the guest (x y z from it, Å)": "N -0.97 1.68 1.19; N 1.77 0.12 -1.45; N -0.99 -1.48 -1.45; Nb -0.08 -3.00 -0.16; Nb 2.64 -1.43 -0.16; Nb 0.84 1.70 2.38; Nb -1.89 0.12 2.38; Nb 0.81 -1.41 -2.64; Nb 2.62 1.66 -0.20; Nb -2.75 -1.44 -0.20; Nb -0.06 3.18 -0.12; Nb -2.73 1.64 -0.12; Nb 0.85 1.64 -2.68; Nb -1.85 0.08 -2.68"}, "the highest saddle, in r²SCAN": {"on a hop in which": "an atom of Nb moves 2.96 Å", "that atom's nearest atoms' distances, Å": {"N": [2.02, 2.35], "Nb": [2.62]}, "guest's nearest atoms' distances, Å": {"N": [2.27, 2.28, 2.31]}, "guest's Bader charge, e": 1.19, "guest's Bader volume, Å³": 11.0, "guest's moment, μB": 0.0, "relaxation volume, Å³": 4.5, "atoms around the guest (x y z from it, Å)": "N -0.93 1.61 1.30; N 1.84 0.01 -1.34; N -0.94 -1.59 -1.39; Nb 2.63 -1.53 0.02; Nb 0.87 1.51 2.51; Nb -1.80 0.05 2.50; Nb 0.89 -1.50 -2.55; Nb -2.65 -1.59 0.00; Nb 0.01 3.10 0.02; Nb -2.70 1.53 0.02; Nb 2.69 1.57 -0.09; Nb 0.09 -3.10 -0.27; Nb -1.81 -0.04 -2.56; Nb 0.93 1.55 -2.57; Nb -0.36 -2.36 2.20"}, "path": {"about": "Energies here are r²SCAN's with the quicker settings, over form A, which is the lowest with the final ones. These hops can be repeated without end, and each round advances the guest by 2.65 Å along [1 1 0] on average.", "forms": {"A": {"energy, eV": 0.0, "form": "The guest is on a site of Nb, 0.22 Å from its centre. Empty site: Nb (2.8 Å from the guest)."}, "B": {"energy, eV": 0.52, "form": "The guest is on a site of Nb, 0.03 Å from its centre. Empty site: Nb (4.3 Å from the guest)."}, "C": {"energy, eV": 0.36, "form": "The guest is on a site of Nb, 0.03 Å from its centre. Empty site: Nb (5.3 Å from the guest)."}, "D": {"energy, eV": 0.3, "form": "The guest is on a site of Nb, 0.15 Å from its centre. Empty site: Nb (2.9 Å from the guest)."}, "E": {"energy, eV": 0.26, "form": "The guest is on a site of Nb, 0.13 Å from its centre. Empty site: Nb (2.9 Å from the guest)."}, "F": {"energy, eV": 0.38, "form": "The guest is on a site of Nb, 0.03 Å from its centre. Empty site: Nb (5.3 Å from the guest)."}, "G": {"energy, eV": 0.37, "form": "The guest is on a site of Nb, 0.04 Å from its centre. Empty site: Nb (5.3 Å from the guest)."}, "H": {"energy, eV": 0.41, "form": "The guest is on a site of Nb, 0.16 Å from its centre. Empty site: Nb (2.9 Å from the guest)."}}, "hops": [{"from": "A", "to": "A", "in which": "the guest moves 2.5 Å", "top, eV": null, "note": "Its top wasn't converged in DFT, but was judged to lie below the highest."}, {"from": "A", "to": "B", "in which": "an atom of Nb moves 2.96 Å", "top, eV": 3.52}, {"from": "B", "to": "C", "in which": "an atom of Nb moves 2.9 Å", "top, eV": 3.42}, {"from": "C", "to": "D", "in which": "an atom of Nb moves 2.95 Å", "top, eV": 3.32}, {"from": "D", "to": "E", "in which": "the guest moves 2.8 Å", "top, eV": 1.79}, {"from": "E", "to": "F", "in which": "an atom of Nb moves 2.96 Å", "top, eV": 3.4}, {"from": "F", "to": "G", "in which": "an atom of Nb moves 2.91 Å", "top, eV": 3.29}, {"from": "G", "to": "H", "in which": "an atom of Nb moves 3.0 Å", "top, eV": 3.37}, {"from": "H", "to": "H", "in which": "the guest moves 2.7 Å", "top, eV": null, "note": "Its top wasn't converged in DFT, but was judged to lie below the highest."}, {"from": "H", "to": "G", "in which": "an atom of Nb moves 3.0 Å", "top, eV": 3.37}, {"from": "G", "to": "F", "in which": "an atom of Nb moves 2.91 Å", "top, eV": 3.29}, {"from": "F", "to": "E", "in which": "an atom of Nb moves 2.96 Å", "top, eV": 3.4}, {"from": "E", "to": "D", "in which": "the guest moves 2.8 Å", "top, eV": 1.79}, {"from": "D", "to": "C", "in which": "an atom of Nb moves 2.95 Å", "top, eV": 3.32}, {"from": "C", "to": "B", "in which": "an atom of Nb moves 2.9 Å", "top, eV": 3.42}, {"from": "B", "to": "A", "in which": "an atom of Nb moves 2.96 Å", "top, eV": 3.52}]}, "run_times": ["r²SCAN relaxation of the perfect supercell, in our DFT code (108 atoms): 61 s on 16 vCPUs (AMD EPYC).", "r²SCAN single points at the full cutoff, on the fine mesh with a search for lower electronic states, and on the coarse mesh, in our DFT code, 2 runs (107 to 108 atoms): 606 to 679 s each on 16 vCPUs (AMD EPYC).", "single points in PBEsol, RPBE, optB86b-vdW, in our DFT code, 2 runs (107 to 108 atoms): 134 to 146 s each on 8 vCPUs (AMD EPYC).", "relaxations of a reference crystal or molecule in each functional, in our DFT code, 8 runs (1 to 9 atoms): 7 to 87 s each on 8 vCPUs (AMD EPYC).", "a search for forms and paths with the learned potential PET-OMat-S 1.0, which only proposes structures (107 atoms): 485 s on 8 vCPUs (Intel Xeon).", "a stretch of the search for the lowest path, which is many r²SCAN relaxations and elastic bands, in our DFT code (107 atoms): 327 s on one H100.", "r²SCAN single points at the full cutoff, on the fine mesh with a search for lower electronic states, and on the coarse mesh, in our DFT code, 9 runs (107 to 108 atoms): 32 to 49 s each on one H100.", "single points in PBEsol, RPBE, optB86b-vdW, in our DFT code, 2 runs (107 to 108 atoms): 14 to 40 s each on one H100.", "a search for single sites' forms with the learned potential PET-OMat-S 1.0, which only proposes structures, 2 runs (107 to 108 atoms): 54 to 229 s each on 4 vCPUs (AMD EPYC, Intel Xeon).", "r²SCAN relaxations of one site, in our DFT code, 2 runs (107 to 108 atoms): 216 to 442 s each on 8 vCPUs (AMD EPYC, Intel Xeon Platinum 8488C)."]}